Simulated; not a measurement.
{"formula": "SrCl2", "space_group": "Fm-3m", "property": "the optical frequencies, with the atoms that move in each", "method": {"name": "lattice dynamics at Γ, starting from the crystal as relaxed in optB86b-vdW", "program": "VASP 6.6.1", "run_in": "optB86b-vdW", "as_run": ["VASP calculated the vibrations at Γ from displacements in optB86b-vdW, for the relaxed crystal."], "in_general": "The harmonic frequencies at the zone centre of the primitive cell are calculated in the ground state's own method and magnetic order, for a metal or an insulator. They leave out the longitudinal shift, anharmonicity and the rest of the zone, so they can't show that a crystal is stable. Against 15 or more crystals' measurements, r²SCAN's and HSE06's highest frequency was typically 2 or 3% off, more if soft. Our DFT code gives the force constants, or VASP the forces on displaced atoms, from which our own scripts take them. The scripts impose the crystal's symmetry and the acoustic sum rule, and find the modes."}, "notes": ["VASP calculated the vibrations at Γ from displacements in optB86b-vdW, for the relaxed crystal."], "structure": {"cell": {"a": 6.95}, "sites": [["Sr", "4a", 0, 0, 0], ["Cl", "8c", 0.25, 0.25, 0.25]], "relaxed_in": "optB86b-vdW", "starting_structure": "a measured one from the Crystallography Open Database"}, "values": {"lowest_optical_vibration_at_Γ_in_cm⁻¹": 144, "highest_vibration_at_Γ_without_the_longitudinal_shift_in_cm⁻¹": 185}, "notes_on_the_results": {"notes": ["Optical vibrations at Γ in cm⁻¹, each with the element that has the largest share of its kinetic energy: 144 (×3, 55% Cl), 185 (×3, 100% Cl). In a polar crystal these are the transverse frequencies.", "Each element's frequency in cm⁻¹, if one of its atoms moved in every primitive cell, all in step, with the other atoms held, as a root mean square over sites and directions: Sr 96 and Cl 151. The root mean square of all the frequencies at Γ, with the three acoustic ones as zero, is 135 cm⁻¹."]}, "run_times": {"this_calculation": ["VASP, optB86b-vdW forces in one displaced cell for Γ phonons, 2 runs (3 atoms, 5×5×5 k-mesh): 29 to 52 s each on 16 vCPUs (Intel Xeon)."]}}